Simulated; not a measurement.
{"step": "C6H6* → cyclo[CCHCHCHCHCH]* + H*", "abbreviations": {"C6H6": "benzene, C6H6"}, "face": "W(110)", "about": "Part of a network of reactions for the thermal atomic layer deposition of W on itself. The slab was cut from the crystal at rev-vdW-DF2's lattice (a = 3.172 Å), and is 6.7 Å thick, with its lowest 50% of atoms held. In rev-vdW-DF2's tests of this slab with Cl, CO and an adatom, a finer k-mesh than the energies' moved an energy of adsorption by up to 0.04 eV (2.1%), a wider cell (where the site was the same) by 0.010 eV (0.5%), and more held layers by 0.02 eV (0.8%), where the percentages are of those energies' mean size.", "method": "Plane-wave PAW DFT in our DFT code. rev-vdW-DF2 made the structures and vibrations, from starts that learned potentials proposed, and r²SCAN+rVV10, optB88-vdW and RPBE are single points on those structures. optB88-vdW is close kin to rev-vdW-DF2, so their agreement shows little, and RPBE has no dispersion, so it binds large fragments too weakly. A star marks what is adsorbed. Each fragment is alone in its cell on a clean face, where a film that grows is crowded and rough. Energies are electronic, with no zero-point energy unless they say so. The slab is W64, with its lowest 32 atoms held, in a cell of 1.14 nm² by 22.5 Å, with a dipole correction. Its k-mesh is 3×3 for structures and 3×3 for energies, which are extrapolated from a Gaussian smearing of 0.2 eV. Each energy had a search for lower electronic states. rev-vdW-DF2's also tested for a magnet, and the other methods have spin only where it found one. Wavenumbers are with the slab held still, so by the reduced mass the stretch of a bond to one of its atoms is too low, by up to about half where that atom is much the lighter. Reactants and products are each at their lowest found, and apart, from runs that aren't among those timed here. Free molecules and solids were relaxed in rev-vdW-DF2 too, in cells and meshes of their own, and each method has one cutoff for them and the slab. Atoms count as bonded within 1.22 times the sum of their covalent radii plus 0.1 Å, and hollows of different stacking aren't told apart.", "search": "The learned potential PET-MAD began 18 scans and 40 guesses with the bonds half made, and refined the lowest, which it also tried at 24 other places. Another learned potential climbed from 32 copies of the lowest tops. DFT tried 3 of the lowest paths, and a lower one may exist. Moves between sites and conformers are taken to be faster than the step. One calculator jumped between all these structures, which is the likely cause of any warning on its trajectory's energy.", "known_errors": ["Against 15 barriers of small molecules on Ru, Rh, Ir and NiAl, derived from measurements (three are those of functionals that match molecular beams, one of them RPBE), the mean absolute error was 0.41 eV (46% of the mean size) in rev-vdW-DF2, 0.50 (55%) in r²SCAN+rVV10, 0.35 (39%) in optB88-vdW and 0.16 (18%) in RPBE. On average rev-vdW-DF2 put the 7 from the gas 0.56 eV (77%) too low, the 5 splittings on the surface 0.29 eV (31%) too low and the 3 recombinations 0.28 eV (22%) too high. In rev-vdW-DF2, 29 differences between them of over 0.2 eV (0.87 on average) were 58% off, and 86% had the right sign. So rev-vdW-DF2 missed our pass mark (0.2 eV and 25%, with differences under 50% off and 85% right in sign). RPBE met it. Trends between faces are barely tested. No measured case had a halogen, a precursor or a large ligand, or was on Mo or a silicide.", "A random 162 steps were searched again on PET-MAD alone, about three times as hard and from another seed. In rev-vdW-DF2 its top was over 0.1 eV lower (about 14% of a typical barrier) in 24, and that much higher in 11. Only 10 of the lower ones were converged saddles that lead to the products, and those were at most 0.5 eV lower.", "As a test of the program alone, VASP made r²SCAN+rVV10 single points on the same structures for 1099 steps of smaller fragments without spin. Its barriers differed from our DFT code's by a mean 0.004 eV (0.6% of their mean size), and by at most 0.03."], "outcome": "The top is a saddle that was converged on DFT's forces, with a negative curvature along its mode. DFT relaxations from its two sides gave the structures before and after it. Those could stop at 0.05 eV/Å, so either may be a shelf and no true minimum.", "top_above_the_reactants_eV": {"rev-vdW-DF2": 0.84, "r²SCAN+rVV10": 0.91, "optB88-vdW": 0.87, "RPBE": 0.89, "range": "0.07 eV, 8% of their mean size (0.07 eV without RPBE)"}, "top_above_the_free_molecule_eV": {"rev-vdW-DF2": -1.69, "r²SCAN+rVV10": -2.04, "optB88-vdW": -1.42, "RPBE": -0.08, "range": "1.96 eV, 150% of their mean size (0.62 eV without RPBE)", "signs": "agree"}, "reaction_energy_eV": {"rev-vdW-DF2": -0.04, "r²SCAN+rVV10": -0.09, "optB88-vdW": -0.04, "RPBE": -0.03, "range": "0.06 eV, of values near zero (0.05 eV without RPBE)", "signs": "too near zero to tell"}, "rates": {"about": "By transition-state theory, at kT/h over the highest in free energy of the top and the two sides, with no tunnelling, diffusion or count of equivalent paths. Where two fragments meet, a constant is per site, and is to be multiplied by both coverages. The adsorbate's atoms vibrate harmonically on a rigid slab, with imaginary modes and those under 50 cm⁻¹ raised to that, which understates the entropy of what is loosely bound.", "°C": [200, 300, 400], "forward": {"rev-vdW-DF2_zero_point_change_to_the_top_eV": -0.17, "rev-vdW-DF2_prefactor_over_the_top_at_300_°C_per_s": "1.1e+13", "log10_rate_constant_per_s": {"rev-vdW-DF2": [5.8, 7.1, 8.1], "r²SCAN+rVV10": [5.1, 6.5, 7.6], "optB88-vdW": [5.5, 6.9, 7.9], "RPBE": [5.3, 6.7, 7.7], "range": [0.7, 0.6, 0.5], "range_without_RPBE": [0.7, 0.6, 0.5]}}, "backward": {"rev-vdW-DF2_zero_point_change_to_the_top_eV": -0.05, "rev-vdW-DF2_prefactor_over_the_top_at_300_°C_per_s": "1.6e+13", "log10_rate_constant_per_s": {"rev-vdW-DF2": [4.3, 5.9, 7.0], "r²SCAN+rVV10": [3.0, 4.8, 6.1], "optB88-vdW": [4.0, 5.7, 6.9], "RPBE": [3.9, 5.6, 6.8], "range": [1.3, 1.1, 0.9], "range_without_RPBE": [1.3, 1.1, 0.9]}}, "from_the_gas": {"about": "Of an ideal gas that is trapped at every collision, and then either leaves or takes this step, on 15 sites a nm².", "collisions_per_site_and_s_at_10_Pa": [9100.0, 8300.0, 7700.0], "log10_chance_per_collision": {"rev-vdW-DF2": [0.0, 0.0, 0.0], "r²SCAN+rVV10": [0.0, 0.0, 0.0], "optB88-vdW": [0.0, 0.0, 0.0], "RPBE": [-0.9, -1.3, -1.6], "range": [0.9, 1.3, 1.6], "range_without_RPBE": [0.0, 0.0, 0.0]}}}, "in_rev-vdW-DF2": {"apart": {"C6H6*": "C to 2 W (×2); C to 1 W (×3); C to 3 W", "cyclo[CCHCHCHCHCH]*": "C to 3 W; C to 1 W (×5)", "H*": "H to 3 W"}, "along_the_path": {"before": {"eV_against_the_top_on_the_structures_mesh": -0.84, "parting_C3–H4_Å": 1.12, "bonded": "C to 1 W (×3); C to 3 W; C to 2 W (×2)"}, "top": {"eV_against_the_top_on_the_structures_mesh": 0.0, "parting_C3–H4_Å": 1.68, "bonded": "C to 1 W (×5); C to 3 W; H to 1 W"}, "after": {"eV_against_the_top_on_the_structures_mesh": -0.94, "parting_C3–H4_Å": 2.69, "bonded": "C to 1 W (×5); C to 3 W; H to 3 W"}}, "at_the_top": {"bonds_to_the_slab_Å": {"C1–W(s)": [2.23], "C3–W(s)": [2.16, 2.48, 2.55], "H4–W(s)": [1.83], "C5–W(s)": [2.21], "C7–W(s)": [2.56], "C9–W(s)": [2.25], "C11–W(s)": [2.59]}, "own_bonds_Å": {"C1–C3": 1.48, "C3–C5": 1.47, "C5–C7": 1.43, "C7–C9": 1.46, "C1–C11": 1.43, "C9–C11": 1.45}, "bader_charge_e": -1.19, "bader_charges_e": {"C1": -0.2, "C3": -0.42, "C5": -0.2, "C7": -0.14, "C9": -0.21, "C11": -0.13}, "work_function_eV": {"clean": 5.02, "with_it": 4.34}, "d_band_centre_of_the_bonded_atoms_when_clean_eV": 0.0, "largest_move_of_a_slab_atom_Å": 0.16, "wavenumbers_cm-1": "1077i 95 141 161 207 243 351 431 465 509 551 553 607 651 685 706 835 841 885 916 941 952 1073 1095 1136 1259 1285 1326 1348 1389 1633 3022 3038 3046 3057 3061", "structure_Å": "C1 0.00 0.00 2.21; H2 0.06 -0.99 2.67; C3 1.22 0.68 1.73; H4 2.77 0.02 1.82; C5 1.42 2.06 2.20; H6 2.37 2.37 2.65; C7 0.25 2.87 2.33; H8 0.35 3.89 2.70; C9 -1.07 2.26 2.36; H10 -1.87 2.83 2.85; C11 -1.16 0.82 2.38; H12 -2.08 0.37 2.77; W(s) -0.53 -0.13 0.05; W(s) 2.31 -0.17 0.06; W(s) 1.32 2.49 0.03; W(s) -1.46 2.48 0.15"}}, "notes": ["No barrier was sought between the gas and its adsorbed state."], "run_times": ["a search for a fragment's poses with the learned potential PET-MAD (76 atoms): 425 s on 16 vCPUs (AMD EPYC).", "a search for a step's saddles with the learned potential PET-MAD (76 atoms): 812 s on 16 vCPUs (Intel Xeon).", "rev-vdW-DF2 search for a saddle and its ends in our DFT code, with the learned potential PET-MAD choosing the steps (76 atoms): 6,013 s on 16 vCPUs (Intel Xeon).", "rev-vdW-DF2 relaxation of a slab in our DFT code (64 atoms): 78 s on 16 vCPUs (Intel Xeon).", "rev-vdW-DF2 single point on a slab in our DFT code, with a search for lower electronic states, 3 runs (64 to 76 atoms): 35 to 729 s each on 16 vCPUs (AMD EPYC, Intel Xeon).", "r²SCAN+rVV10 single point on a slab in our DFT code, with a search for lower electronic states, 2 runs (64 to 76 atoms): 191 to 196 s each on 16 vCPUs (AMD EPYC, Intel Xeon).", "optB88-vdW single point on a slab in our DFT code, with a search for lower electronic states, 2 runs (64 to 76 atoms): 75 to 111 s each on 16 vCPUs (AMD EPYC, Intel Xeon).", "RPBE single point on a slab in our DFT code, with a search for lower electronic states, 2 runs (64 to 76 atoms): 35 to 36 s each on 16 vCPUs (AMD EPYC).", "searches for saddles and their ends with a learned potential, and not DFT (76 atoms): 20 s on one shared H100.", "rev-vdW-DF2 force constants of an adsorbate by finite differences in our DFT code, 2 runs (76 atoms): 1,835 to 1,955 s each on 16 vCPUs (Intel Xeon)."]}